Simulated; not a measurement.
{"formula": "CuAuSn", "space_group": "I4/mmm", "property": "surface energy and work function", "of": {"face": "(1 0 1)", "termination": "half a plane of Cu, with Sn at 0.61 Å beneath it as cut"}, "method": {"name": "r²SCAN on a slab", "program": "dft", "known_error": "In our r²SCAN tests, work functions were 0.2 eV too low on average and up to 0.7 (37 faces of 16 crystals), and five elements' mean surface energies within 21% of measurement; compounds' are untested."}, "notes": ["The surface stress is rough: in our test on one face of a metal, it went from 0.8 to 1.9 N/m with the mesh and the thickness.", "The cut leaves half of one plane on each side, and a face that ends in a whole plane can have very different values.", "The cut breaks 14.4 Au–Sn (2.92 Å), 14.4 Cu–Sn (2.86 Å), 7.2 Cu–Au (2.66 Å) and 7.2 Cu–Cu (2.91 Å) bonds per nm², for the two new faces together.", "The slab is bare and stoichiometric. A learned potential (PET-OMat) chose its cut and starting positions, from which r²SCAN relaxed it. A reconstruction may have been missed, and no other thickness was tried.", "The values leave out spin–orbit coupling."], "structure": {"cell": {"a": 4.109, "c": 12.839}, "sites": [["Cu", "4c", 0, 0.5, 0], ["Au", "4e", 0, 0, 0.1312], ["Sn", "4e", 0, 0, 0.3451]], "relaxed_in": "r²SCAN", "starting_structure": "a calculated one from the Materials Project", "slab": {"atoms": 48, "thickness_A": 15.7, "surface_cell": {"a": 7.05, "b": 8.22, "gamma": 73.0}}}, "values": {"surface_energy_J_per_m2": 0.96, "work_function_eV": 4.4, "tensile_surface_stress_averaged_over_directions_N_per_m": 0.5, "outer_atoms_move_out_from_slab_middle_A": {"Cu": -0.47}}, "ground_state": {"method": "r²SCAN", "program": "dft", "energy_above_hull_meV_per_atom": 24, "magnetic_order": "none"}, "notes_on_the_results": {"notes": ["Another cut of this face gives 0.99 J/m², as the mean of its two sides.", "Another cut of this face gives 0.92 J/m²."]}, "run_times": {"this_property": ["The learned potential PET-OMat, first guess at the structure, which DFT may not use (6 atoms): 13 s on 4 vCPUs (AMD EPYC).", "The learned potential PET-OMat, screening and relaxations of candidate slabs, 3 runs (at most 112 atoms): from 43 s (1 face) to 3.1 min (12 faces) on 16 vCPUs, summing to 4.8 min.", "r²SCAN relaxation in a fixed cell (12 atoms, 81 k-points, cell with vacuum, 4 steps): 13 s on 4 vCPUs (AMD EPYC 9R45).", "r²SCAN relaxation in a fixed cell, 4 runs (cell with vacuum, 5 steps): from 48 s (30 atoms, 49 k-points) to 2.1 min (48 atoms, 30 k-points) on 16 vCPUs (AMD EPYC), summing to 6.7 min.", "r²SCAN relaxation in a fixed cell (60 atoms, 21 k-points, cell with vacuum, 5 steps): 6 s on one H100 GPU.", "r²SCAN single point, 4 runs: from 39 s (12 atoms, 196 k-points, cell with vacuum) to 82 s (6 atoms, 1,904 k-points) on 4 vCPUs, summing to 4.0 min.", "r²SCAN single point, 7 runs: from 59 s (12 atoms, 952 k-points) to 3.7 min (60 atoms, 50 k-points, cell with vacuum) on 16 vCPUs, summing to 14 min.", "Together these used 7.2 vCPU-hours and 6 s of an H100.", "These runs were for 6 cuts of its faces together."]}}